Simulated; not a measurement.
{"formula": "NaTl2MoF6", "space_group": "Fm-3m", "property": "phonon spectrum", "method": {"name": "harmonic phonons by finite displacements in r²SCAN+U", "program": "The DFT code for the forces and phonopy 4.13 for the interpolation, with our own scripts for the force constants and sums", "known_error": "In our tests of r²SCAN on magnetic insulators, mostly with a U, the highest optical frequency at Γ, without any longitudinal shift, was typically 1% from the measured one and at worst 35% (17 crystals), and the entropy, which lacks the spins' part, up to 22% too low (4)."}, "notes": ["The force constants are from frozen waves at 3 distinct wavevectors, on a superlattice that is at least 12 Å across.", "The LO–TO splitting is from Born charges and ε∞ found by perturbation theory with PBEsol+U, on the crystal as relaxed in PBEsol+U, with a U of 4.38 eV on Mo, so the longitudinal modes and the highest frequency are less sure than the rest.", "The sums over the modes are given whether or not the crystal survives to each temperature, and leave out anharmonicity, thermal expansion and the spins' part.", "An instability between the calculated wavevectors could be missed, as could a weak one to a uniform strain.", "The Debye temperature is that of a Debye spectrum with the same mean frequency, and can lie far from the usual one, which rests on the sound waves.", "The dispersion's lines are in the reciprocal axes of the conventional cell, and run from Γ up to the wave that doubles the primitive cell. A point with * is interpolated, which is least sure for the lowest branches, and can make a real mode imaginary. At ζ = 0 the longitudinal modes have their shift for that direction.", "The vibrations are calculated without spin–orbit coupling, which can shift them with such heavy atoms.", "The remaining notes are on the crystal's structure and ground state.", "The gap in r²SCAN+U may be too narrow, but a U on Mo or W can also open a gap in a crystal that is really a metal.", "r²SCAN+U can choose the wrong magnetic order, or give one to a crystal that really has none."], "caution": "Some of these results are doubtful; see the notes after them.", "structure": {"cell": {"a": 8.615}, "sites": [["Na", "4a", 0, 0, 0], ["Tl", "8c", 0.25, 0.25, 0.25], ["Mo", "4b", 0.5, 0.5, 0.5], ["F", "24e", 0.2605, 0, 0]], "relaxed_in": "r²SCAN+U (U = 2.7 eV on Mo)", "starting_structure": "a measured one from the Crystallography Open Database"}, "values": {"has_imaginary_modes": null, "highest_frequency_cm-1": 530, "optical_frequencies_at_gamma_cm-1": [9, 9, 9, 35, 35, 35, 45, 45, 45, 136, 136, 136, 159, 159, 159, 184, 184, 184, 247, 247, 247, 446, 446, 469, 469, 469, 530], "frequencies_at_zone_boundary_cm-1": {"X": [28, 28, 29, 33, 42, 42, 68, 69, 69, 87, 87, 111, 133, 133, 152, 152, 168, 189, 189, 190, 209, 248, 248, 279, 446, 467, 467, 478, 483, 522], "L": [30, 30, 35, 35, 45, 50, 61, 65, 65, 76, 76, 122, 137, 137, 148, 168, 168, 183, 197, 197, 221, 221, 239, 243, 456, 456, 458, 458, 517, 527]}, "dispersion_cm-1": {"(ζ, 0, 0)": {"ζ = 0": [0, 0, 0, 9, 9, 9, 35, 35, 35, 45, 45, 93, 136, 136, 136, 159, 159, 159, 184, 184, 231, 247, 247, 250, 446, 446, 469, 469, 515, 530], "ζ = 1/2*": [21, 23, 23, 34, 38, 38, 51, 51, 54, 65, 65, 118, 134, 134, 158, 158, 163, 175, 185, 185, 209, 247, 247, 254, 446, 457, 468, 468, 505, 528], "ζ = 1": [28, 28, 29, 33, 42, 42, 68, 69, 69, 87, 87, 111, 133, 133, 152, 152, 168, 189, 189, 190, 209, 248, 248, 279, 446, 467, 467, 478, 483, 522]}, "(ζ, ζ, 0)": {"ζ = 0": [0, 0, 0, 9, 9, 9, 35, 35, 35, 45, 45, 93, 136, 136, 136, 159, 159, 159, 184, 184, 231, 247, 247, 250, 446, 446, 469, 469, 515, 530], "ζ = 1/2*": [25, 32, 35, 36, 46, 53, 60, 61, 62, 71, 80, 106, 137, 155, 156, 163, 168, 168, 191, 197, 215, 221, 249, 255, 450, 454, 459, 471, 509, 526], "ζ = 1": [28, 28, 29, 33, 42, 42, 68, 69, 69, 87, 87, 111, 133, 133, 152, 152, 168, 189, 189, 190, 209, 248, 248, 279, 446, 467, 467, 478, 483, 522]}, "(ζ, ζ, ζ)": {"ζ = 0": [0, 0, 0, 9, 9, 9, 35, 35, 35, 45, 45, 93, 136, 136, 136, 159, 159, 159, 184, 184, 231, 247, 247, 250, 446, 446, 469, 469, 515, 530], "ζ = 1/4*": [25, 25, 33, 33, 39, 42, 46, 48, 48, 60, 60, 101, 136, 136, 154, 164, 164, 164, 189, 189, 236, 236, 236, 245, 450, 450, 464, 464, 515, 529], "ζ = 1/2": [30, 30, 35, 35, 45, 50, 61, 65, 65, 76, 76, 122, 137, 137, 148, 168, 168, 183, 197, 197, 221, 221, 239, 243, 456, 456, 458, 458, 517, 527]}}, "density_of_states": {"bin_width_cm-1": 40, "percent_of_modes": [15, 19, 6, 11, 16, 6, 7, 0, 0, 0, 0, 13, 3, 3]}, "mean_frequency_cm-1": 193, "mean_frequency_by_element_cm-1": {"Na": 225, "Tl": 40, "Mo": 229, "F": 233}, "debye_temperature_of_the_mean_frequency_K": 371, "widest_gap_cm-1": 167, "branch_groups": [{"branches": 12, "range_cm-1": [0, 122], "kinetic_energy_percent": {"Tl": 49, "F": 39, "Mo": 10}}, {"branches": 12, "range_cm-1": [131, 279], "kinetic_energy_percent": {"F": 68, "Na": 24}}, {"branches": 6, "range_cm-1": [446, 530], "kinetic_energy_percent": {"F": 86, "Mo": 13}}], "zero_point_energy_meV_per_atom": 36.0, "vibrational_free_energy_meV_per_atom": {"50 K": 34, "100 K": 28, "200 K": 4, "298 K": -30, "600 K": -176, "1000 K": -427}, "vibrational_entropy_J_per_K_mol_atoms": {"50 K": 7.9, "100 K": 16.5, "200 K": 28.9, "298 K": 37.5, "600 K": 53.9, "1000 K": 66.4}, "isochoric_heat_capacity_J_per_K_mol_atoms": {"50 K": 9.6, "100 K": 15.3, "200 K": 20.4, "298 K": 22.5, "600 K": 24.2, "1000 K": 24.7}, "isochoric_specific_heat_at_298_K_J_per_g_K": 0.35, "mean_on_site_force_constant_N_per_m": {"Na": 72, "Tl": 26, "Mo": 442, "F": 91}, "rms_displacement_along_one_axis_at_298_K_Å": null, "rms_displacement_along_one_axis_at_0_K_Å": null}, "ground_state": {"method": "r²SCAN+U", "program": "dft", "energy_above_hull_meV_per_atom": 0, "magnetic_order": "ferromagnetic", "kind_of_order_is_decided_in_this_method": false}, "notes_on_the_results": {"notes": ["The mode of 9 cm⁻¹ at Γ is within the calculation's noise of zero, and so might be imaginary.", "The optical frequencies at Γ are without the shift of the longitudinal modes, which takes none above the highest.", "The zone's boundary is listed only where a wave doubles the cell. The softest mode there has 98% of its kinetic energy on Tl, and moves the atoms mostly across the wavevector. Tl moves furthest.", "A mode at Γ or on the zone's boundary is too soft, beside the calculation's noise, to be sure of its frequency or that it's real, so the displacements are unsettled and may be far off, and the sums at 50 to 200 K are less sure than the rest.", "The forces are those of its calculated ferromagnetic order at 0 K.", "The remaining notes are on the crystal's structure and ground state.", "The magnetic order is undecided, since the lowest states are too close to rank with confidence."]}, "run_times": {"this_property": ["r²SCAN+U single point (10 atoms, 128 k-points, spin-polarised): 10 s on 4 vCPUs (AMD EPYC).", "r²SCAN+U single point, 12 runs (spin-polarised): from 11 s (10 atoms, 128 k-points) to 29 s (20 atoms, 64 k-points) on 16 vCPUs (AMD EPYC), summing to 3.9 min.", "PBEsol+U single point (10 atoms, 4×4×4 k-mesh, spin-polarised): 5 s on 4 vCPUs (AMD EPYC).", "PBEsol+U relaxation, 2 runs (10 atoms, spin-polarised): 10 s (4×4×4 k-mesh, 6 steps) and 10 s (6×6×6 k-mesh, 2 steps) on 4 vCPUs (AMD EPYC).", "PBEsol+U single point with band energies, 3 runs (10 atoms, 6×6×6 k-mesh, spin-polarised): from 8 s to 10 s (both of those: bands at 11 k-points) on 4 vCPUs (AMD EPYC), summing to 28 s.", "PBEsol+U DFPT permittivity and Born charges with their ground state (10 atoms, 5×5×5 k-mesh, further k-points of its own for the field's response, spin-polarised): 15 s on 16 vCPUs (AMD EPYC).", "phonopy, phonon spectrum and thermal properties from given force constants (10 atoms): 3 s on 4 vCPUs (AMD EPYC).", "phonopy, phonon density of states from given force constants (10 atoms): 2 s on 4 vCPUs (AMD EPYC).", "phonopy, phonon dispersion from given force constants (10 atoms): 2 s on 4 vCPUs (AMD EPYC).", "Together these used 71 vCPU-minutes."]}}